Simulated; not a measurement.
{"formula": "LiTl2MnBr5", "space_group": "Cmc2_1", "property": "relaxed structure and formation energy", "method": {"name": "r²SCAN+U+rVV10 (U = 1.7 eV on Mn)", "program": "our DFT code", "known_error": "On oxides and halides with a U in our tests, it missed measured formation enthalpies by 0.03 eV per atom and volumes by 2% on average. Its competing phases and elements may have used any of our builds. Put on one zero, their energies agreed within 0.13 meV per atom in nine of ten, but about one magnetic run in fifty ended in another state."}, "notes": ["A learned potential took the relaxation's first steps, and DFT finished it. No distortion of lower symmetry was looked for, except any that an order of spins or orbitals brings, so the crystal may be unstable against one.", "The values with spin–orbit coupling rest on a further run, with no atom moved and the spins started along c. All the others leave it out. In our tests on six compounds, our DFT code and VASP differed by 0.01 eV per atom on average in the coupling's effect on the formation energy.", "The hull is built from a list of measured and predicted phases of these elements, in the same method. Most of those were relaxed by a learned potential and then loosely by DFT, which in a few left the potential's cell as it was.", "The energies of the metals with a U, and of O₂, F₂ and Cl₂, each have a shift that is fitted to measured formation enthalpies.", "A label such as Tl1 counts that element's sites, in the structure's order.", "The formation energy is relative to bcc Li, hcp Tl, Mn's fitted energy and solid Br₂.", "Our list of phases has no other structure of this formula, so none was compared.", "In our tests on five chlorides and bromides, the gap in r²SCAN with a U was up to 1.5 eV too narrow.", "With spin–orbit coupling a gap in r²SCAN+U+rVV10 is usually too narrow, so it needn't be nearer the real one than the gap without.", "r²SCAN+U+rVV10 can choose the wrong magnetic order, or give one to a crystal that really has none."], "caution": "Some of these results are doubtful; see the notes after them.", "values": {"formation_energy_eV_per_atom": -1.22, "energy_above_hull_meV_per_atom": 22, "band_gap_eV": 2.92, "gap_is_direct": false, "least_direct_gap_eV": 3.26, "density_g_per_cm3": 5.54, "volume_Å3_per_atom": 28.99, "magnetic_order": "antiferromagnetic", "kind_of_order_is_decided_in_this_method": false, "net_moment_μB_per_formula_unit": 0.0, "formation_energy_with_spin_orbit_eV_per_atom": -1.179, "band_gap_with_spin_orbit_eV": 2.57, "dimensions_of_bonding": 3, "is_polar": true, "nearest_neighbours_Å": {"Li–Br": 2.44, "Mn–Br": 2.64, "Tl–Br": 3.18}, "neighbours": {"Li": "4 Br (1 at 2.44, 2 at 2.48 and 1 at 2.60 Å) [LiBr₄, with angles of 99, 100, 112 and 121°]", "Tl1": "8 Br at 3.18 to 3.76 Å", "Tl2": "8 Br at 3.23 to 3.77 Å", "Mn": "6 Br (1 at 2.64, 3 at 2.73 and 2 at 2.78 Å) [MnBr₆ octahedron, angles 84 to 98°]", "Br1": "1 Li at 2.44 Å and 4 Tl (2 at 3.18 and 2 at 3.23 Å)", "Br2": "1 Mn at 2.64 Å and 4 Tl (2 at 3.31 and 2 at 3.32 Å)", "Br3": "1 Li at 2.60 Å, 2 Mn at 2.78 Å and 3 Tl (1 at 3.49 and 2 at 3.77 Å)", "Br4": "2 Mn at 2.73 Å (98° apart) and 3 Tl (1 at 3.32 and 2 at 3.38 Å)", "Br5": "2 Li at 2.48 Å, 1 Mn at 2.73 Å and 2 Tl at 3.67 and 3.76 Å"}, "shortest_distances_of_other_pairs_Å": {"Li–Mn": 3.6}, "lowest_mixture_of_other_formulas": [{"formula": "TlMnBr3", "space_group": "Pnma", "share_of_atoms": 0.556, "formation_energy_eV_per_atom": -1.159, "structure_is_by_analogy": true}, {"formula": "LiBr", "space_group": "Fm-3m", "share_of_atoms": 0.222, "formation_energy_eV_per_atom": -1.736, "structure_is_from": "the Materials Project"}, {"formula": "TlBr", "space_group": "Pm-3m", "share_of_atoms": 0.222, "formation_energy_eV_per_atom": -0.954, "structure_is_from": "the Materials Project"}], "energy_above_that_mixture_meV_per_atom": 22}, "structure": {"cell": {"a": 4.107, "b": 18.756, "c": 13.547}, "sites": [["Li", "4a", 0, 0.0597, 0], ["Tl", "4a", 0, 0.3692, 0.1355], ["Tl", "4a", 0, 0.3934, 0.7633], ["Mn", "4a", 0, 0.292, 0.425], ["Br", "4a", 0, -0.0024, 0.1581], ["Br", "4a", 0, 0.1519, 0.4448], ["Br", "4a", 0, 0.1913, 0.0613], ["Br", "4a", 0, 0.2175, 0.7928], ["Br", "4a", 0, 0.4362, 0.3971]], "relaxed_in": "r²SCAN+U+rVV10 (U = 1.7 eV on Mn)", "before_relaxation": {"source": "a calculated one from the Alexandria database", "space_group": "Cmc2_1", "cell": {"a": 4.157, "b": 19.066, "c": 14.145}, "sites": [["Li", "4a", 0, 0.0667, 0], ["Tl", "4a", 0, 0.3702, 0.1379], ["Tl", "4a", 0, 0.3991, 0.7751], ["Mn", "4a", 0, 0.2885, 0.4222], ["Br", "4a", 0, 0.0014, 0.1523], ["Br", "4a", 0, 0.1518, 0.4473], ["Br", "4a", 0, 0.1959, 0.051], ["Br", "4a", 0, 0.2218, 0.7941], ["Br", "4a", 0, 0.4301, 0.3981]]}}, "notes_on_the_results": {"notes": ["The lowest orders that were compared lie within 1 meV per magnetic atom of each other, so in this method the crystal would order only below about 10 K, if at all, unless other pairs of spins couple more strongly.", "Through its 4 Br, Li shares edges with 2 Tl and 2 Mn, and corners with 2 Li (Li–Br–Li 112°) and 7 Tl. Through its 8 Br, Tl1 shares faces with 3 Tl and 1 Mn, edges with 3 Tl and 2 Mn, and corners with 5 Li, 4 Tl and 2 Mn. Through its 8 Br, Tl2 shares faces with 3 Tl, edges with 2 Li, 3 Tl and 3 Mn, and corners with 2 Li, 4 Tl and 3 Mn. Through its 6 Br, Mn shares a face with 1 Tl, edges with 2 Li, 5 Tl and 2 Mn, and corners with 5 Tl.", "The magnetic order is undecided, since the lowest states are too close to rank with confidence.", "Occupations of the d shells' natural orbitals, out of 1 for each spin, with U = 1.7 eV on Mn: Mn, majority 1.00 × 5 and minority 0.10, 0.09, 0.03, 0.02 × 2.", "The band gap is indirect, from the zone-boundary point k = (0, 1, 0) to a point near k = (0.48, 0.03, 0). The least direct gap lies at the zone-boundary point k = (0, 1, 0). Here k is in the reciprocal axes of the conventional cell."]}, "run_times": {"relaxation_and_ground_state": ["The learned potential PET-OMat, first guess at the structure, which DFT may not use (18 atoms): 10 s on 4 vCPUs (Intel Xeon).", "Our DFT code, r²SCAN+U+rVV10 single point, 4 runs (18 atoms, spin-polarised): from 21 s (24 k-points, light settings) to 43 s (20 k-points) on 4 vCPUs (Intel Xeon), summing to 2.0 min.", "Our DFT code, r²SCAN+U+rVV10 single point, 6 runs (spin-polarised, light settings): from 4 s (18 atoms, 20 k-points) to 22 s (36 atoms, 12 k-points) on 16 vCPUs, summing to 87 s.", "Our DFT code, r²SCAN+U+rVV10 relaxation, 3 runs (18 atoms, spin-polarised): from 39 s to 78 s (both of those: 80 k-points, 2 steps) on 16 vCPUs (Intel Xeon), summing to 2.9 min.", "Our DFT code, r²SCAN+U+rVV10 single point with band energies, 4 runs (18 atoms, spin-polarised): from 16 s (20 k-points, bands at 13 k-points) to 60 s (80 k-points, bands at 69 k-points) on 16 vCPUs, summing to 2.5 min.", "Our DFT code, r²SCAN+U+rVV10+SOC single point with band energies, 2 runs (18 atoms, 20 k-points): 21 s (bands at 13 k-points) and 49 s (with a search for the band edges over many further k-points) on 16 vCPUs.", "Together these used 2.3 vCPU-hours."]}}